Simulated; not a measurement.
{"material": "amorphous Ti₆₂Pb₃₈ oxide", "nominal_atomic_percent": {"O": 61.83, "Pb": 14.5, "Ti": 23.66}, "how_its_cells_were_made": "The learned potential PET-MAD-S 1.6 cooled 6 melts of about 101 atoms (starting temperature 3200 to 3700 K) at 70 to 81 K/ps, with its pressure corrected to DFT's, to 45% of their starting temperature, and then to 300 K in a few ps. VASP, in r²SCAN+rVV10 without spin, then relaxed each glass's atoms and volume at 0 K. Springs kept the hot anions from pairing. So fast a quench leaves more disorder than a real glass has, and the composition may really crystallise or unmix.", "cells": 6, "density": {"method": "The volume that VASP's r²SCAN+rVV10 gave after the learned potential's quench.", "known_error": "It was 4% from the measured density (root mean square) in 45 oxide glasses and dense films.", "g_per_cm3": 5.91}, "thermal_conductivity": {"method": "Calculated by the harmonic theory of Allen and Feldman, in r²SCAN+rVV10 without spin, by our plane-wave PAW DFT code. That relaxed each cell's atoms again at its volume, to 0.003 eV/Å, and found its force constants by perturbation theory, at 500 eV and Γ. They were interpolated to 4×4×4 wavevectors, with the long-ranged forces of the Born charges. A mode's diffusivity sums its couplings to the others by the heat flux, and we gave that sum's delta function a Gaussian's standard deviation of 0.96 to 1 meV, which is four spacings of the lower half of the modes. The modes have Bose–Einstein statistics, and the structure is frozen at every temperature. Anharmonicity, the long free paths of sound waves, any electrons' heat and a film's interfaces are left out.", "known_error": "It usually reads low, and it failed its check on films. For about 55 bulk oxide glasses at room temperature, it gave a median 0.8 of the measured value, and 0.65 to 1.1 for eight in ten. About a quarter of those were measured as diffusivities, which we multiplied by our own heat capacities. For 19 oxide and nitride films the median was 0.8 too, but that range was 0.5 to 1.6, and it predicted the changes between one laboratory's films no better than assuming none. In–Zn and In–Ga–Zn oxides read 0.45 to 0.75, and no oxide of Hf or Zr could be checked. Other temperatures are nearly unchecked, and the cold values can be much lower still, as Si₃N₄'s was at 100 K.", "numerical_tests": "In tests on three to fourteen oxide cells each, other k-points, a higher cutoff or HSE06 moved the value at 300 K by under 2%. Twice the atoms moved Al₂O₃'s by 2%, and SiO₂'s by −1 ± 8%. VASP's force constants, with our own sum, agreed within 3% in two cells.", "cautions": ["Some of these results are doubtful; see the notes after them."], "at_300_k_w_per_m_k": 0.671, "its_standard_error_over_the_cells": 0.01, "by_cell_at_300_k_w_per_m_k": {"1": 0.694, "2": 0.613, "3": 0.678, "4": 0.689, "5": 0.693, "6": 0.656}, "thermal_diffusivity_at_300_k_mm2_per_s": 0.301, "by_temperature_w_per_m_k": {"100 K": 0.322, "150 K": 0.455, "200 K": 0.552, "250 K": 0.621, "300 K": 0.671, "400 K": 0.733, "500 K": 0.767, "600 K": 0.788}, "notes_on_the_results": {"cautions": ["In cell 4, some interpolated modes away from Γ are imaginary, and are left out."]}}, "minimum_thermal_conductivity": {"method": "Cahill and Pohl's formula, for comparison, with the speeds of sound from Voigt's averages of VASP's r²SCAN+rVV10 elastic constants. For those a learned potential proposed how the ions follow a strain.", "known_error": "For about 75 oxides and nitrides, the value at 300 K was a median 1.0 times the measured one, and 0.7 to 1.6 for eight in ten. Such cells' Young's moduli average about a fifth under the measured ones, so the speeds are probably a tenth low.", "longitudinal_and_transverse_speeds_km_per_s": [3.91, 2.02], "at_300_k_w_per_m_k": 0.7, "at_high_temperature_w_per_m_k": 0.75}, "thermodynamics": {"method": "Our harmonic sums over the same r²SCAN+rVV10 modes of our DFT code, at constant volume.", "known_error": "They weren't checked against measurements. They leave out anharmonicity, expansion, the glass transition and the configurational entropy.", "heat_capacity_j_per_g_k": {"100 K": 0.175, "150 K": 0.249, "200 K": 0.305, "250 K": 0.347, "300 K": 0.377, "400 K": 0.416, "500 K": 0.438, "600 K": 0.452}, "vibrational_entropy_at_300_k_j_per_k_and_mole_of_atoms": 23.1, "zero_point_energy_mev_per_atom": 63.7}, "vibrations": {"method": "Our sums over the same harmonic r²SCAN+rVV10 modes and Allen–Feldman diffusivities of our DFT code, with the cells pooled. A participation ratio is 1 where all atoms share a mode's energy equally.", "known_error": "They weren't checked against measurements. In four cells of various glasses, VASP's wavenumbers agreed within about 5 cm⁻¹ (root mean square). So small a cell describes the lowest band poorly, and overstates a localised mode's participation ratio.", "columns": ["per cent of the modes", "their mean diffusivity in mm²/s", "per cent of the conductivity at 300 K", "their mean participation ratio at Γ", "per cent of the infrared intensity at Γ, by the Born charges of every cell"], "by_wavenumber_per_cm": {"0 to 50": [5.5, 0.377, 8.9, 0.11, 0.4], "50 to 100": [10.7, 0.24, 10.9, 0.16, 2.3], "100 to 150": [7.5, 0.33, 10.3, 0.41, 2.4], "150 to 200": [8.2, 0.346, 11.4, 0.42, 3.1], "200 to 250": [8.4, 0.332, 10.9, 0.41, 4.4], "250 to 300": [8.4, 0.328, 10.2, 0.41, 6.9], "300 to 350": [7.8, 0.33, 9.1, 0.41, 9.3], "350 to 400": [6.9, 0.3, 6.9, 0.36, 7.8], "400 to 450": [6.2, 0.264, 5.1, 0.32, 8.1], "450 to 500": [5.6, 0.243, 3.8, 0.3, 9.8], "500 to 550": [4.5, 0.239, 2.8, 0.27, 9.3], "550 to 600": [4.2, 0.265, 2.6, 0.27, 10.2], "600 to 650": [4.2, 0.279, 2.5, 0.27, 10.3], "650 to 700": [3.0, 0.276, 1.6, 0.25, 7.6], "700 to 750": [2.7, 0.285, 1.3, 0.25, 3.3], "750 to 800": [2.9, 0.246, 1.1, 0.22, 2.3], "800 to 850": [2.1, 0.169, 0.5, 0.14, 1.5], "850 to 900": [0.9, 0.094, 0.1, 0.08, 0.7], "900 to 950": [0.2, 0.086, 0.0, 0.03, 0.3]}}, "dielectric_response": {"method": "Perturbation theory in r²SCAN+rVV10 by our DFT code, on a shifted 2×2×2 mesh, with the ions' part from the harmonic modes at Γ. One soft mode can dominate that part in a cell, so these are medians over every cell.", "known_error": "These weren't themselves checked against measurements. In 356 oxide cells both constants were a median 2% above those of a method in VASP, whose static constant erred by about 25% against measured oxides. That one was 1.6 to 1.8 times too high for five of nine films with much La or Zr, and only 0.4 to 0.6 of the four highest measured constants, those of Nb₂O₅, SrTa₂O₆, LaLuO₃ and a bismuth borate.", "electronic_dielectric_constant": 5.15, "static_dielectric_constant": 28.2, "mean_born_charges_e": {"O": -2.62, "Pb": 3.28, "Ti": 4.84}}, "run_times": ["r²SCAN+rVV10 relaxation, perturbation theory with a field and Allen–Feldman sums in our DFT code, 6 runs (100 to 102 atoms): 560 to 1,403 s each on 16 vCPUs (AMD EPYC, Intel Xeon)."]}